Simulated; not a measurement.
{"fragment": "SiFN(CH3)2", "formula": "SiC2H6NF", "face": "TaSi₂(10-12)", "about": "Part of a network of reactions for the thermal atomic layer deposition of TaSi2 on itself. The slab was cut from the crystal at rev-vdW-DF2's lattice (a = 4.800, c = 6.586 Å), and is 7.6 Å thick, with its lowest 52% of atoms held and Si outermost. In rev-vdW-DF2 it had the lowest surface energy of 24 endings of 6 low-index faces that aren't polar, each in its smallest cell, at chemical potentials midway between those of the film's equilibria with its two neighbouring solids. In rev-vdW-DF2's tests of this slab with Cl, CO and an adatom, a finer k-mesh than the energies' moved an energy of adsorption by up to 0.009 eV (0.6%), a wider cell (where the site was the same) by 0.01 eV (0.7%), and more held layers by 0.06 eV (3.8%), where the percentages are of those energies' mean size.", "method": "Plane-wave PAW DFT. rev-vdW-DF2 made the structures and vibrations, from starts that learned potentials proposed, and r²SCAN+rVV10, optB88-vdW and RPBE are single points on those structures. optB88-vdW is close kin to rev-vdW-DF2, so their agreement shows little, and RPBE has no dispersion, so it binds large fragments too weakly. A star marks what is adsorbed. Each fragment is alone in its cell on a clean face, where a film that grows is crowded and rough. Energies are electronic, with no zero-point energy unless they say so. The slab is Ta27Si60, with its lowest 45 atoms held, in a cell of 1.53 nm² by 25 Å, with a dipole correction. Its k-mesh is 2×2 shifted for structures and 3×3 shifted for energies, which are extrapolated from a Gaussian smearing of 0.2 eV. Each energy had a search for lower electronic states. rev-vdW-DF2's also tested for a magnet, and the other methods have spin only where it found one. Free molecules and solids were relaxed in rev-vdW-DF2 too, in cells and meshes of their own, and each method has one cutoff for them and the slab. Atoms count as bonded within 1.22 times the sum of their covalent radii plus 0.1 Å, and hollows of different stacking aren't told apart. Wavenumbers are with the slab held still, so by the reduced mass the stretch of a bond to one of its atoms is too low, by up to about half where that atom is much the lighter.", "search": "The learned potential PET-MAD relaxed 112 starts, which were made by docking it at random sites. It then tried 96 changes to the lowest. Another learned potential relaxed 144 more starts. DFT relaxed 5 of the proposed structures.", "known_errors": ["Against 9 binding energies of H, O and small molecules on Ru, Rh and Ir, derived from measurements, the mean absolute error was 0.33 eV (29% of the mean size) in rev-vdW-DF2, 0.49 (43%) in r²SCAN+rVV10, 0.33 (29%) in optB88-vdW and 0.29 (25%) in RPBE. In rev-vdW-DF2, all of them were too strong. RPBE's error is mostly that of NH₃ and two alkanes, which it binds too weakly or not at all. In rev-vdW-DF2, 7 differences between them of over 0.2 eV (0.61 on average) were 25% off, and 100% had the right sign. So rev-vdW-DF2 missed our pass mark (0.2 eV and 25%, with differences under 50% off and 85% right in sign). Trends between faces are barely tested. No measured case had a halogen, a precursor or a large ligand, or was on Mo or a compound.", "A random 75 early fragments were searched again, about three times as hard and from another seed. In rev-vdW-DF2 that found a state over 0.1 eV lower (3% of a mean formation energy) in 6 of them, by at most 0.8 eV. The larger ones among them had had about 50 to 65 starts on PET-MAD, where later ones have 112."], "first_starts_that_became_something_else_on_PET-MAD": {"SiN(CH3)2* + F*": 3}, "formation_energy_eV": {"reaction": "2 CH4(g) + NH3(g) + SiH4(g) + HF(g) → SiFN(CH3)2* + 5 H2(g)", "rev-vdW-DF2": -0.98, "r²SCAN+rVV10": -0.88, "optB88-vdW": -0.93, "RPBE": 0.68, "range": "1.66 eV, 191% of their mean size (0.10 eV without RPBE)", "signs": "differ, but only by RPBE's"}, "in_rev-vdW-DF2": {"bonded": "N to 1 Si; Si to 1 Si and 2 Ta", "bonds_to_the_slab_Å": {"N5–Si(s)": [1.95], "Si10–Si(s)": [2.49], "Si10–Ta(s)": [2.61, 2.62]}, "own_bonds_Å": {"C1–N5": 1.49, "N5–C6": 1.48, "N5–Si10": 1.91, "Si10–F11": 1.64}, "bader_charge_e": -0.63, "bader_charges_e": {"C1": 0.28, "N5": -1.49, "C6": 0.28, "Si10": 1.03, "F11": -0.88}, "work_function_eV": {"clean": 4.94, "with_it": 4.49}, "d_band_centre_of_the_bonded_atoms_when_clean_eV": 0.59, "largest_move_of_a_slab_atom_Å": 0.09, "poses_and_their_eV_above_it_on_the_structures_mesh": [["N to 1 Si; Si to 1 Si and 2 Ta", 0.0], ["N to 1 Si; Si to 1 Si and 2 Ta", 0.08], ["N to 1 Si; Si to 2 Si and 1 Ta", 0.29], ["N to 1 Ta; Si to 2 Si and 1 Ta", 0.38], ["N to 1 Ta; Si to 1 Si and 2 Ta", 0.59]], "structure_Å": "C1 0.00 0.00 2.37; H2 0.96 -0.08 1.85; H3 0.13 0.58 3.30; H4 -0.36 -1.01 2.63; N5 -0.99 0.69 1.51; C6 -2.27 0.80 2.26; H7 -3.01 1.35 1.68; H8 -2.66 -0.21 2.47; H9 -2.08 1.32 3.21; Si10 -0.36 2.26 0.61; F11 -0.22 3.23 1.93; Si(s) -1.14 0.09 -0.34; Ta(s) -1.82 2.46 -1.54; Ta(s) 1.25 1.28 -1.20"}, "run_times": ["a search for a fragment's poses with the learned potential PET-MAD (98 atoms): 1,025 s on 16 vCPUs (Intel Xeon).", "relaxations with a learned potential, and not DFT (98 atoms): 31 s on one shared H100.", "rev-vdW-DF2 relaxation of a slab, 6 runs (87 to 98 atoms): 36 to 334 s each on 16 vCPUs (AMD EPYC, Intel Xeon).", "rev-vdW-DF2 single point on a slab, with a search for lower electronic states, 3 runs (87 to 98 atoms): 24 to 893 s each on 16 vCPUs (AMD EPYC, Intel Xeon).", "r²SCAN+rVV10 single point on a slab, with a search for lower electronic states, 2 runs (87 to 98 atoms): 135 to 359 s each on 16 vCPUs (AMD EPYC, Intel Xeon).", "optB88-vdW single point on a slab, with a search for lower electronic states, 2 runs (87 to 98 atoms): 43 to 347 s each on 16 vCPUs (AMD EPYC, Intel Xeon).", "RPBE single point on a slab, with a search for lower electronic states, 2 runs (87 to 98 atoms): 48 to 59 s each on 16 vCPUs (AMD EPYC).", "rev-vdW-DF2 force constants of an adsorbate by finite differences in the DFT code, 2 runs (98 atoms): 1,099 to 2,003 s each on 16 vCPUs (AMD EPYC, Intel Xeon)."]}